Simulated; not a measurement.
{"formula": "Mo8Ga40C", "space_group": "R-3", "property": "orbital make-up of the electronic states", "method": {"name": "r²SCAN, with Löwdin's projections of the states", "program": "our DFT code", "known_error": "In our tests on 61 crystals, our DFT code and VASP agreed within 0.05 eV on a centre and 1 point on a share nine times in ten, but another choice of orbitals often changes a share by 10 to 60% of itself, and typically moves a centre by 0.1 eV, or by 0.3 for an early metal's d and 0.7 for a metal's p."}, "notes": ["Our DFT code projects the states on free atoms' orbitals, made orthogonal by Löwdin's method, and our own script averages over energy, so counts and shares are approximate.", "A shell's centre is the mean energy of the middle 80% of its filled states, over all its element's atoms, and its marks are the means around their 10% and 90% points. Its count includes its share of the bonds, so a formally empty shell has one too.", "Energies are from the Fermi level, and states are counted down to −17 eV. A shell may have gaps between its marks, so its centre is a mean and needn't be a level. Weight in a distant band can pull a mark far out, and the centre too.", "Densities of states are of both spins, and are converged to about 5%, except beside narrow peaks and in dips. Those at the Fermi level are averaged over about 0.1 eV, so beside a steep edge they take in its tail.", "The rest of the states lies in shells that aren't named, such as most elements' outer s, or in no orbital, as between the atoms. Most metals' empty p shells aren't projected on, so their neighbours' counts and shares take in part of that weight."], "structure": {"cell": {"a": 13.865, "c": 15.146}, "sites": [["Mo", "6c", 0, 0, 0.29], ["Mo", "18f", 0.0179, 0.3137, 0.0968], ["Ga", "3a", 0, 0, 0], ["Ga", "9d", 0.5, 0, 0.5], ["Ga", "18f", -0.0007, 0.8169, 0.2831], ["Ga", "18f", 0.0079, 0.3199, 0.2674], ["Ga", "18f", 0.0107, 0.1307, 0.1626], ["Ga", "18f", 0.0149, 0.8714, 0.5915], ["Ga", "18f", 0.0165, 0.4842, 0.1606], ["Ga", "18f", 0.0966, 0.5579, 0.6673], ["C", "3b", 0, 0, 0.5]], "relaxed_in": "r²SCAN", "starting_structure": "a calculated one from the Materials Project"}, "values": {"filled_shells": {"Mo 4d": {"electrons_per_atom": 5.7, "centre_eV": -2.84, "lower_mark_eV": -6.0, "upper_mark_eV": -1.1}, "Ga 4s": {"electrons_per_atom": 1.1, "centre_eV": -6.57, "lower_mark_eV": -10.2, "upper_mark_eV": -2.9}, "Ga 4p": {"electrons_per_atom": 1.9, "centre_eV": -4.18, "lower_mark_eV": -9.1, "upper_mark_eV": -1.0}, "C 2p": {"electrons_per_atom": 3.1, "centre_eV": -3.89, "lower_mark_eV": -7.7, "upper_mark_eV": -1.7}}, "states_at_the_fermi_level_per_eV_per_atom": 0.37, "mean_states_per_eV_per_atom_in_ranges_from_the_fermi_level": {"−1.5 to 0 eV": 0.29, "−0.3 to 0 eV": 0.29, "0 to 0.3 eV": 0.37, "0 to 1.5 eV": 0.43}, "shares_at_the_fermi_level_percent": {"Ga 4p": 56, "Mo 4d": 30, "Ga 4s": 11, "C 2p": 1, "the rest": 2}, "states_at_the_fermi_level_per_eV_per_atom_of_its_element": {"Mo 4d": 0.67, "Ga 4s": 0.048, "Ga 4p": 0.25, "C 2p": 0.17}}, "ground_state": {"method": "r²SCAN", "program": "our DFT code", "energy_above_hull_meV_per_atom": 89, "magnetic_order": "none"}, "notes_on_the_results": {"notes": ["Within 1.5 eV of the Fermi level the density of states, per eV and atom and averaged over about 0.1 eV, is highest (0.60) at +1.40 eV. Within 1.5 eV of the Fermi level it is lowest (0.18) at −0.65 eV."]}, "run_times": {"this_property": ["Our DFT code, r²SCAN single point with density of states (49 atoms, 4×4×4 k-mesh, 7×7×7 k-mesh for the density of states): 7.7 min on 16 vCPUs (Intel Xeon)."]}}